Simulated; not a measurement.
{"defect": "a vacancy of As", "place": "6.6 Å into the In₀.₅Ga₀.₅As from interface 1, the (001) interface of In₀.₅Ga₀.₅As under In₀.₅Al₀.₅As", "stack": "In₀.₅Al₀.₅As on In₀.₅Ga₀.₅As(001)", "series": ["the As vacancy in a stack of In₀.₅Al₀.₅As on In₀.₅Ga₀.₅As(001), by its depth at interface 1, the (001) interface of In₀.₅Ga₀.₅As under In₀.₅Al₀.₅As"], "model": "The clean cell has 192 atoms and is 11.8 × 11.8 Å in the plane. It repeats 19 Å of In₀.₅Ga₀.₅As and 16 Å of In₀.₅Al₀.₅As, with no vacuum. The cell is a coherent (001) superlattice of 19 Å of In₀.₅Ga₀.₅As and 16 Å of In₀.₅Al₀.₅As, with InP's r²SCAN lattice constant in the plane (a = 5.907 Å). The In₀.₅Ga₀.₅As is stretched by 0.3%. The In₀.₅Al₀.₅As is stretched by 0.3%. An alloy is ordered, so that each site's four neighbours have their sublattice's mean composition, and its band edges differ somewhat from a random one's. It was built from the ideal lattices, and r²SCAN relaxed its atoms and its period.", "method": "Plane-wave PAW DFT in our DFT code, with waves that fade out about a cutoff of 510 eV and end at 561, the one k-point (¼, ¼, ¼) and 0.01 eV of Gaussian smearing. The meta-GGA r²SCAN and the screened hybrid HSE06 each relaxed all the atoms, at a fixed lattice. The learned potential PET-MAD, which knows no charge, relaxed 70 starts near this site and proposed 22 forms. Rough neutral single points, and then the relaxed states' orbitals, suggested which charges could be stable with the Fermi level between about -0.2 and 1.2 eV on HSE06's scale below. No charge past ±4 was tried, nor past ±2 in a cell that differs from the clean one only by an O atom or an added H. r²SCAN relaxed the likeliest forms, and some that were built by rule, with the charge +3, +2, +1, 0, −1, −2, −3 or −4. In each charge that it held, it also relaxed any new form among the lowest two that another learned potential found from those forms and 32 or more distortions. That search had two rounds, whose starts and forms are counted together, repeats included. The second had more and other distortions, and handed up to twice as many forms to r²SCAN. HSE06 relaxed the lowest of them and further starts, with the charge +3, +2, +1, 0, −1, −2 or −3. Each charge's lowest state was then solved again, in every functional, with a free spin and a search for lower electronic states. A charge counts only if it stays at the defect. Its periodic images are removed by this study's own solution of Komsa and Pasquarello's model, with a Gaussian charge and a fitted dipole between layers of calculated permittivity, lined up at the far atoms. As a check, HSE06 relaxed each state again in a cell of twice the area, without that search. A layer's band edges are calculated apart, in the same functional on a k-mesh, and lined up by the potential at its inner atoms. They are the bulk material's, and lack a thin layer's confinement, though a monolayer's are those of the lone sheet. A crystal's have r²SCAN's shift from spin–orbit coupling, which nothing else has, and a glass's lie in the tails of its bands. No energy has vibrations or temperature.", "known_errors": "Against 10 measured levels of dangling bonds at Si and SiC under SiO₂, HSE06 was 0.58 eV off on average (28% of the gap). That failed our check, as it did no better between like cases than predicting no change. On Si its +1/0 levels were on average 0.31 eV too low (28%), and its 0/−1 levels 0.13 eV too high (12%). On SiC those of a C adatom over a second-layer C, which may not be the measured centre, were 2.01 eV too high (62%). Against 46 measured levels of main-group defects in bulk crystals, placed in the middle of such stacks' channels, HSE06 gave a value for 43, and was 0.13 eV off on average (7% of the gap). That missed our marks, but beat predicting no change between like cases. Against 24 measured levels of transition metals placed likewise, HSE06 was 0.18 eV off on average (13% of the gap). That passed our check. Against 7 measured valence offsets of heterojunctions, HSE06 was 0.12 eV off on average (23% of their size). That missed our marks, but beat predicting no change between like cases. HSE06's isotropic hyperfine couplings were a median of 22% from 9 measured ones. That missed our marks, but beat predicting no change between like cases. This stack's HSE06 barrier for holes from In₀.₅Ga₀.₅As into In₀.₅Al₀.₅As, as a mean over its interfaces, is 0.00 eV (1%) over the median of 2 laboratories' measurements. A 4×4 k-mesh moved r²SCAN's formation energies of seven defects by up to 0.03 eV (about 1%) in a stack on Si that is 12 Å wide, and a Si vacancy's by 0.18 eV (about 5%) in one of 11 Å. The search for forms had one round unless the method says two, and it can miss a lower one, above all in a glass. After one round, a harder search put some charge over 0.1 eV lower in r²SCAN in 18 of 70 random defects, by 0.55 eV on average (19% of those formation energies) and up to 1.3. After two, a third round did so in 8 of 50 others, by 0.47 eV on average (23% of those formation energies) and up to 1.0. A state with fewer than two unpaired electrons had our DFT code's light search for lower electronic states, and its standard one lowered none of 180 such states. In 139 defects, VASP's r²SCAN levels on the same structures differed by 0.02 eV on average (0.8% of the first layer's HSE06 gap).", "notes": ["In HSE06's charge −3 a neighbouring In has moved into the vacant site and left its own, which makes another defect. So a level between such a charge and another joins two different defects.", "A cell of twice the area moves HSE06's energy of charge −1 by +0.26 eV and −3 by +0.18 eV, so the values aren't converged to better than that.", "At a level outside the gap of In₀.₅Ga₀.₅As, one of the two charges would in time give its carrier to those bands. It stays at the defect here, since this thin cell's gap is wider or its own atoms hold it."], "conventions": "Edges, levels and orbitals count from each functional's own valence edge of In₀.₅Ga₀.₅As, where that layer comes nearest to the defect. A formation energy has the Fermi level there, and exchanges atoms with grey As. A solid element has its r²SCAN structure, with rVV10 for As, a dense k-mesh, and no spin unless it's Cr, Mn, Fe, Co or Ni. Atoms keep their numbers in the clean stack. The near atoms' places count from the defect's centre, with z across the layers. Each is at its periodic image nearest that, so a bond may cross the cell's edge. An IAO charge is an atom's charge in our DFT code's intrinsic atomic orbitals. A distortion includes any shift of whole layers against each other, which so small a cell can exaggerate.", "the_site_in_the_clean_stack_in_HSE06": {"atoms": [{"atom": "As66", "bonds_angstrom": ["Ga 2.488", "Ga 2.489", "In 2.619", "In 2.621"], "bond_angles_degrees": [105.3, 108.7, 109.6, 109.7, 109.7, 113.5], "iao_charge": -0.17}], "distances_between_its_neighbours_angstrom": [4.15, 4.16, 4.16, 4.18, 4.18, 4.18]}, "band_edges_eV": {"HSE06": {"In₀.₅Ga₀.₅As": {"valence": 0.0, "conduction": 0.51}, "In₀.₅Al₀.₅As": {"valence": -0.22, "conduction": 1.11}}, "HISS": {"In₀.₅Ga₀.₅As": {"valence": 0.0, "conduction": 0.83}, "In₀.₅Al₀.₅As": {"valence": -0.24, "conduction": 1.46}}, "TASK": {"In₀.₅Ga₀.₅As": {"valence": 0.0, "conduction": 0.82}, "In₀.₅Al₀.₅As": {"valence": -0.26, "conduction": 1.62}}, "r²SCAN": {"In₀.₅Ga₀.₅As": {"valence": 0.0, "conduction": 0.19}, "In₀.₅Al₀.₅As": {"valence": -0.22, "conduction": 0.85}}, "G₀W₀ from HSE06, in the bulk crystal, on HSE06's scale, with no like correction to the defect's levels": {"known_error": "G₀W₀'s edges aren't shown to be better than the hybrids'. It has no vertex terms or vibrations, its gap of Si is 1.41 eV, or 26% over the 1.12 measured at room temperature, and a start from r²SCAN made seven crystals' gaps 6 to 15% narrower.", "In₀.₅Ga₀.₅As": {"valence": -0.54, "conduction": 0.13}, "In₀.₅Al₀.₅As": {"valence": -0.81, "conduction": 0.78}}}, "lowest held charges as the Fermi level rises through the gap of In₀.₅Ga₀.₅As": {"HSE06": ["+1"], "HISS": ["+1"], "TASK": ["+1", "−1"], "r²SCAN": ["+1"]}, "charge_transition_levels": [{"charges": "+3/+2", "eV": {"HSE06": 0.0, "HISS": 0.17, "TASK": -0.27}, "against In₀.₅Ga₀.₅As": {"in the gap": ["HSE06", "HISS"], "under the valence edge": ["TASK"]}, "in_HSE06": {"both_charges_can_be_the_lowest": false, "mass_weighted_distortion_angstrom_root_u": 10.0, "from the edges of In₀.₅Ga₀.₅As, eV": {"over_valence": 0.0, "under_conduction": 0.51}, "from the edges of In₀.₅Al₀.₅As, eV": {"over_valence": 0.22, "under_conduction": 1.11}, "at the fixed atoms of charge +3": {"vertical_level_eV": 0.51, "relaxation_energy_eV": 0.51}, "eV in a cell of twice the area": 0.03}}, {"charges": "+3/+1", "eV": {"HSE06": -0.29, "HISS": -0.12, "TASK": -0.52, "r²SCAN": -0.52}, "against In₀.₅Ga₀.₅As": {"under the valence edge": ["HSE06", "HISS", "TASK", "r²SCAN"]}, "in_HSE06": {"both_charges_can_be_the_lowest": true, "mass_weighted_distortion_angstrom_root_u": 18.0, "note": "The two charges differ in their bonds, so the distortion and any relaxation energy include that rebonding, which may have a barrier.", "from the edges of In₀.₅Ga₀.₅As, eV": {"over_valence": -0.29, "under_conduction": 0.8}, "from the edges of In₀.₅Al₀.₅As, eV": {"over_valence": -0.06, "under_conduction": 1.4}, "eV in a cell of twice the area": -0.26}}, {"charges": "+2/+1", "eV": {"HSE06": -0.58, "HISS": -0.4, "TASK": -0.78}, "against In₀.₅Ga₀.₅As": {"under the valence edge": ["HSE06", "HISS", "TASK"]}, "in_HSE06": {"both_charges_can_be_the_lowest": false, "mass_weighted_distortion_angstrom_root_u": 8.1, "note": "The two charges differ in their bonds, so the distortion and any relaxation energy include that rebonding, which may have a barrier.", "from the edges of In₀.₅Ga₀.₅As, eV": {"over_valence": -0.58, "under_conduction": 1.09}, "from the edges of In₀.₅Al₀.₅As, eV": {"over_valence": -0.35, "under_conduction": 1.69}, "at the fixed atoms of charge +2": {"vertical_level_eV": 0.12, "relaxation_energy_eV": 0.69}, "eV in a cell of twice the area": -0.55}}, {"charges": "+1/0", "eV": {"HSE06": 0.77, "HISS": 0.99, "TASK": 0.69, "r²SCAN": 0.51}, "against In₀.₅Ga₀.₅As": {"over the conduction edge": ["HSE06", "HISS", "r²SCAN"], "in the gap": ["TASK"]}, "in_HSE06": {"both_charges_can_be_the_lowest": false, "mass_weighted_distortion_angstrom_root_u": 6.1, "from the edges of In₀.₅Ga₀.₅As, eV": {"over_valence": 0.77, "under_conduction": -0.26}, "from the edges of In₀.₅Al₀.₅As, eV": {"over_valence": 1.0, "under_conduction": 0.34}, "at the fixed atoms of charge +1": {"vertical_level_eV": 1.21, "relaxation_energy_eV": 0.43}, "at the fixed atoms of charge 0": {"vertical_level_eV": 0.37, "relaxation_energy_eV": 0.41}, "eV in a cell of twice the area": 0.86}}, {"charges": "+1/−1", "eV": {"HSE06": 0.73, "HISS": 0.97, "TASK": 0.69, "r²SCAN": 0.48}, "against In₀.₅Ga₀.₅As": {"over the conduction edge": ["HSE06", "HISS", "r²SCAN"], "in the gap": ["TASK"]}, "in_HSE06": {"both_charges_can_be_the_lowest": true, "mass_weighted_distortion_angstrom_root_u": 12.0, "note": "The two charges differ in their bonds, so the distortion and any relaxation energy include that rebonding, which may have a barrier.", "from the edges of In₀.₅Ga₀.₅As, eV": {"over_valence": 0.73, "under_conduction": -0.21}, "from the edges of In₀.₅Al₀.₅As, eV": {"over_valence": 0.95, "under_conduction": 0.38}, "eV in a cell of twice the area": 0.84}}, {"charges": "0/−1", "eV": {"HSE06": 0.68, "HISS": 0.95, "TASK": 0.69, "r²SCAN": 0.46}, "against In₀.₅Ga₀.₅As": {"over the conduction edge": ["HSE06", "HISS", "r²SCAN"], "in the gap": ["TASK"]}, "in_HSE06": {"both_charges_can_be_the_lowest": false, "note": "The two charges differ in their bonds, so the distortion and any relaxation energy include that rebonding, which may have a barrier.", "from the edges of In₀.₅Ga₀.₅As, eV": {"over_valence": 0.68, "under_conduction": -0.17}, "from the edges of In₀.₅Al₀.₅As, eV": {"over_valence": 0.91, "under_conduction": 0.43}, "at the fixed atoms of charge 0": {"vertical_level_eV": 1.08, "relaxation_energy_eV": 0.4}, "at the fixed atoms of charge −1": {"vertical_level_eV": 0.39, "relaxation_energy_eV": 0.3}, "eV in a cell of twice the area": 0.82}}, {"charges": "−1/−2", "eV": {"HSE06": 1.17, "HISS": 1.42, "TASK": 1.12, "r²SCAN": 0.87}, "against In₀.₅Ga₀.₅As": {"over the conduction edge": ["HSE06", "HISS", "TASK", "r²SCAN"]}, "in_HSE06": {"both_charges_can_be_the_lowest": false, "note": "The two charges differ in their bonds, so the distortion and any relaxation energy include that rebonding, which may have a barrier.", "from the edges of In₀.₅Ga₀.₅As, eV": {"over_valence": 1.17, "under_conduction": -0.65}, "from the edges of In₀.₅Al₀.₅As, eV": {"over_valence": 1.39, "under_conduction": -0.06}, "at the fixed atoms of charge −1": {"vertical_level_eV": 1.6, "relaxation_energy_eV": 0.43}, "at the fixed atoms of charge −2": {"vertical_level_eV": 0.67, "relaxation_energy_eV": 0.5}, "eV in a cell of twice the area": 1.01}}, {"charges": "−1/−3", "eV": {"HSE06": 1.08, "HISS": 1.28, "TASK": 1.04, "r²SCAN": 0.82}, "against In₀.₅Ga₀.₅As": {"over the conduction edge": ["HSE06", "HISS", "TASK", "r²SCAN"]}, "in_HSE06": {"both_charges_can_be_the_lowest": true, "mass_weighted_distortion_angstrom_root_u": 12.6, "note": "The two charges differ in their bonds, so the distortion and any relaxation energy include that rebonding, which may have a barrier.", "from the edges of In₀.₅Ga₀.₅As, eV": {"over_valence": 1.08, "under_conduction": -0.56}, "from the edges of In₀.₅Al₀.₅As, eV": {"over_valence": 1.3, "under_conduction": 0.03}, "eV in a cell of twice the area": 1.03}}, {"charges": "−2/−3", "eV": {"HSE06": 0.99, "HISS": 1.15, "TASK": 0.96, "r²SCAN": 0.76}, "against In₀.₅Ga₀.₅As": {"over the conduction edge": ["HSE06", "HISS", "TASK", "r²SCAN"]}, "in_HSE06": {"both_charges_can_be_the_lowest": false, "from the edges of In₀.₅Ga₀.₅As, eV": {"over_valence": 0.99, "under_conduction": -0.47}, "from the edges of In₀.₅Al₀.₅As, eV": {"over_valence": 1.21, "under_conduction": 0.13}, "at the fixed atoms of charge −2": {"vertical_level_eV": 1.23, "relaxation_energy_eV": 0.25}, "at the fixed atoms of charge −3": {"vertical_level_eV": 0.77, "relaxation_energy_eV": 0.22}, "eV in a cell of twice the area": 1.06}}], "U = E(q+1) + E(q−1) − 2E(q), in eV, by q": {"+2": {"HSE06": -0.58, "HISS": -0.57, "TASK": -0.51}, "+1": {"HSE06": 1.35, "HISS": 1.39, "TASK": 1.47}, "0": {"HSE06": -0.09, "HISS": -0.04, "TASK": 0.0, "r²SCAN": -0.05}, "−1": {"HSE06": 0.48, "HISS": 0.48, "TASK": 0.43, "r²SCAN": 0.42}, "−2": {"HSE06": -0.18, "HISS": -0.27, "TASK": -0.16, "r²SCAN": -0.11}}, "charge_states": [{"charge": "+3", "formation_energy_eV": {"HSE06": 2.65, "HISS": 2.54, "r²SCAN": 3.3}, "in_HSE06": {"net_spin_moment_mu_B": 0, "atoms": [{"atom": "Ga78", "bonds_angstrom": {"As82": 2.403, "As86": 2.413, "As70": 2.421}, "bond_angles_degrees": [117.8, 118.1, 120.9], "iao_charge": 0.24, "iao_charge_in_the_clean_stack": 0.11}, {"atom": "Ga61", "bonds_angstrom": {"As49": 2.405, "As54": 2.414, "As69": 2.421}, "bond_angles_degrees": [117.9, 118.2, 120.9], "iao_charge": 0.25, "iao_charge_in_the_clean_stack": 0.11}, {"atom": "In58", "bonds_angstrom": {"As56": 2.56, "As50": 2.565, "As72": 2.566}, "bond_angles_degrees": [115.6, 119.1, 119.7], "iao_charge": 0.38, "iao_charge_in_the_clean_stack": 0.24}, {"atom": "In73", "bonds_angstrom": {"As88": 2.562, "As81": 2.567, "As71": 2.57}, "bond_angles_degrees": [115.3, 119.1, 120.3], "iao_charge": 0.37, "iao_charge_in_the_clean_stack": 0.24}], "distances_across_the_defect_angstrom": {"In58–In73": 4.97, "Ga78–In73": 5.08, "Ga78–In58": 5.08, "Ga61–In58": 5.09, "Ga61–In73": 5.1, "Ga78–Ga61": 5.24}, "largest_move_of_a_host_atom_angstrom": {"within 5 Å": 0.63, "beyond": 0.14}, "localised_orbitals": [{"eV": 0.52, "spin": "both", "filling": 0.0, "share_on_the_near_atoms": 0.69, "largest_shares": {"In73": 0.17, "In58": 0.14, "Ga78": 0.12, "Ga61": 0.08}}, {"eV": 1.23, "spin": "both", "filling": 0.0, "share_on_the_near_atoms": 0.41, "largest_shares": {"Ga61": 0.12, "In58": 0.07, "Ga78": 0.04, "Ga45": 0.03}}, {"eV": 1.38, "spin": "both", "filling": 0.0, "share_on_the_near_atoms": 0.5, "largest_shares": {"In58": 0.14, "Ga78": 0.1, "Ga61": 0.07, "As67": 0.03}}], "included_correction_for_periodic_images_eV": 0.32, "near_atoms_angstrom": {"Ga61": [1.68, 1.85, -1.85], "Ga78": [1.67, -1.86, 1.85], "In73": [-1.9, 1.74, 1.78], "In58": [-1.91, -1.76, -1.75], "As69": [2.74, 2.95, 0.02], "As54": [2.74, -0.02, -2.96], "As86": [2.74, -0.01, 2.97], "As70": [2.74, -2.98, -0.01], "As50": [0.05, -2.92, -2.93], "As81": [0.05, 2.92, 2.94], "As49": [-0.03, 3.05, -3.04], "As82": [-0.04, -3.05, 3.04], "As71": [-3.21, 2.98, -0.05], "As56": [-3.21, 0.06, -3.0], "As88": [-3.21, -0.1, 3.0], "As72": [-3.22, -3.02, 0.06], "Ga93": [1.35, 1.42, 4.49]}}, "change of HSE06's formation energy in a cell of twice the area, eV": -0.01}, {"charge": "+2", "formation_energy_eV": {"HSE06": 2.65, "HISS": 2.71}, "in_HSE06": {"net_spin_moment_mu_B": 1, "atoms": [{"atom": "Ga78", "bonds_angstrom": {"As82": 2.408, "As86": 2.418, "As70": 2.422}, "bond_angles_degrees": [117.5, 117.7, 119.6], "iao_charge": 0.21, "iao_charge_in_the_clean_stack": 0.11}, {"atom": "Ga61", "bonds_angstrom": {"As49": 2.408, "As54": 2.416, "As69": 2.421}, "bond_angles_degrees": [117.8, 118.1, 120.0], "iao_charge": 0.23, "iao_charge_in_the_clean_stack": 0.11}, {"atom": "In58", "bonds_angstrom": {"As56": 2.61, "As72": 2.611, "As50": 2.644}, "bond_angles_degrees": [108.8, 109.3, 109.4], "iao_charge": 0.22, "iao_charge_in_the_clean_stack": 0.24}, {"atom": "In73", "bonds_angstrom": {"As88": 2.606, "As71": 2.613, "As81": 2.646}, "bond_angles_degrees": [108.9, 109.1, 110.1], "iao_charge": 0.21, "iao_charge_in_the_clean_stack": 0.24}], "distances_across_the_defect_angstrom": {"In58–In73": 3.88, "Ga78–In58": 4.59, "Ga78–In73": 4.61, "Ga61–In58": 4.64, "Ga61–In73": 4.65, "Ga78–Ga61": 5.17}, "largest_move_of_a_host_atom_angstrom": {"within 5 Å": 0.59, "beyond": 0.13}, "hirshfeld_spins": {"In73": 0.24, "In58": 0.24, "Ga78": 0.04, "As88": 0.04}, "hyperfine_couplings_MHz": [{"atom": "In73", "isotope": "In-115", "isotropic": 430.6, "principal_values": [357.4, 360.4, 574.1]}, {"atom": "In58", "isotope": "In-115", "isotropic": 397.3, "principal_values": [325.1, 328.3, 538.6]}, {"atom": "As88", "isotope": "As-75", "isotropic": 7.0, "principal_values": [-9.1, -7.1, 37.3]}, {"atom": "Ga61", "isotope": "Ga-69", "isotropic": 32.0, "principal_values": [29.7, 29.9, 36.4]}], "localised_orbitals": [{"eV": -0.65, "spin": "up", "filling": 1.0, "share_on_the_near_atoms": 0.37, "largest_shares": {"In58": 0.1, "In73": 0.08, "As56": 0.03, "As72": 0.03}}, {"eV": 0.1, "spin": "down", "filling": 0.0, "share_on_the_near_atoms": 0.73, "largest_shares": {"In73": 0.21, "In58": 0.2, "Ga78": 0.06, "As88": 0.04}}, {"eV": 0.99, "spin": "up", "filling": 0.0, "share_on_the_near_atoms": 0.56, "largest_shares": {"In58": 0.16, "In73": 0.1, "Ga61": 0.07, "As50": 0.04}}, {"eV": 1.14, "spin": "down", "filling": 0.0, "share_on_the_near_atoms": 0.43, "largest_shares": {"Ga61": 0.13, "In58": 0.08, "Ga64": 0.03, "In59": 0.03}}], "included_correction_for_periodic_images_eV": 0.15, "near_atoms_angstrom": {"In73": [-1.67, 1.35, 1.39], "In58": [-1.67, -1.38, -1.37], "Ga78": [1.62, -1.84, 1.81], "Ga61": [1.65, 1.84, -1.83], "As81": [-0.01, 2.82, 2.83], "As50": [-0.01, -2.83, -2.84], "As54": [2.74, -0.01, -2.95], "As86": [2.74, -0.02, 2.95], "As69": [2.76, 2.96, 0.01], "As70": [2.75, -2.98, -0.01], "As49": [-0.04, 3.06, -3.03], "As82": [-0.05, -3.06, 3.03], "As56": [-3.18, 0.05, -2.94], "As71": [-3.18, 2.94, -0.04], "As88": [-3.18, -0.09, 2.95], "As72": [-3.18, -2.97, 0.04], "Ga93": [1.33, 1.43, 4.42]}}, "change of HSE06's formation energy in a cell of twice the area, eV": 0.02}, {"charge": "+1", "formation_energy_eV": {"HSE06": 2.08, "HISS": 2.31, "r²SCAN": 2.26}, "in_HSE06": {"net_spin_moment_mu_B": 0, "atoms": [{"atom": "Ga78", "bonds_angstrom": {"As82": 2.41, "As86": 2.42, "As70": 2.421}, "bond_angles_degrees": [117.7, 117.7, 118.8], "iao_charge": 0.21, "iao_charge_in_the_clean_stack": 0.11}, {"atom": "Ga61", "bonds_angstrom": {"As49": 2.411, "As54": 2.417, "As69": 2.42}, "bond_angles_degrees": [117.8, 118.3, 119.5], "iao_charge": 0.23, "iao_charge_in_the_clean_stack": 0.11}, {"atom": "In58", "bonds_angstrom": {"As72": 2.673, "As56": 2.679, "As50": 2.74, "In73": 3.046}, "bond_angles_degrees": [98.8, 99.2, 99.4, 100.6, 101.4, 148.9], "iao_charge": 0.12, "iao_charge_in_the_clean_stack": 0.24}, {"atom": "In73", "bonds_angstrom": {"As88": 2.668, "As71": 2.679, "As81": 2.738, "In58": 3.046}, "bond_angles_degrees": [98.5, 99.8, 100.0, 100.8, 101.3, 148.4], "iao_charge": 0.12, "iao_charge_in_the_clean_stack": 0.24}], "distances_across_the_defect_angstrom": {"In58–In73": 3.05, "Ga78–In58": 4.27, "Ga78–In73": 4.3, "Ga61–In73": 4.35, "Ga61–In58": 4.35, "Ga78–Ga61": 5.15}, "new_bonds_angstrom": {"In58–In73": 3.05}, "largest_move_of_a_host_atom_angstrom": {"within 5 Å": 0.58, "beyond": 0.2}, "localised_orbitals": [{"eV": 1.19, "spin": "both", "filling": 0.0, "share_on_the_near_atoms": 0.47, "largest_shares": {"Ga61": 0.16, "In58": 0.07, "In73": 0.05, "Ga64": 0.03}}, {"eV": 1.39, "spin": "both", "filling": 0.0, "share_on_the_near_atoms": 0.44, "largest_shares": {"In58": 0.08, "Ga61": 0.07, "In73": 0.06, "Ga78": 0.06}}, {"eV": 1.55, "spin": "both", "filling": 0.0, "share_on_the_near_atoms": 0.42, "largest_shares": {"Ga78": 0.18, "As70": 0.03, "As86": 0.03}}], "included_correction_for_periodic_images_eV": 0.05, "near_atoms_angstrom": {"In58": [-1.48, -1.09, -1.07], "In73": [-1.5, 1.06, 1.09], "Ga78": [1.61, -1.84, 1.79], "Ga61": [1.64, 1.84, -1.82], "As81": [-0.07, 2.72, 2.73], "As50": [-0.06, -2.74, -2.73], "As54": [2.74, 0.0, -2.93], "As86": [2.74, -0.04, 2.94], "As69": [2.77, 2.96, 0.01], "As70": [2.75, -2.98, -0.01], "As56": [-3.14, 0.0, -2.86], "As71": [-3.14, 2.88, 0.01], "As88": [-3.14, -0.04, 2.88], "As72": [-3.13, -2.91, -0.01], "As49": [-0.05, 3.06, -3.02], "As82": [-0.06, -3.07, 3.02], "Ga93": [1.31, 1.43, 4.36]}}, "change of HSE06's formation energy in a cell of twice the area, eV": 0.04}, {"charge": "0", "formation_energy_eV": {"HSE06": 2.85, "HISS": 3.3, "r²SCAN": 2.77}, "in_HSE06": {"net_spin_moment_mu_B": 1, "atoms": [{"atom": "Ga78", "bonds_angstrom": {"As82": 2.414, "As70": 2.418, "As86": 2.423}, "bond_angles_degrees": [117.6, 117.7, 119.0], "iao_charge": 0.21, "iao_charge_in_the_clean_stack": 0.11}, {"atom": "Ga61", "bonds_angstrom": {"As49": 2.486, "As69": 2.496, "As54": 2.523}, "bond_angles_degrees": [107.1, 108.4, 108.5], "iao_charge": 0.0, "iao_charge_in_the_clean_stack": 0.11}, {"atom": "In58", "bonds_angstrom": {"As72": 2.673, "As56": 2.679, "As50": 2.729, "In73": 3.013}, "bond_angles_degrees": [99.5, 99.8, 99.9, 100.1, 103.4, 146.4], "iao_charge": 0.13, "iao_charge_in_the_clean_stack": 0.24}, {"atom": "In73", "bonds_angstrom": {"As71": 2.69, "As88": 2.724, "As81": 2.754, "In58": 3.013}, "bond_angles_degrees": [96.5, 96.6, 97.9, 99.4, 102.4, 152.4], "iao_charge": 0.12, "iao_charge_in_the_clean_stack": 0.24}], "distances_across_the_defect_angstrom": {"In58–In73": 3.01, "Ga61–In73": 3.61, "Ga61–In58": 3.83, "Ga78–In73": 4.27, "Ga78–In58": 4.3, "Ga78–Ga61": 4.69}, "new_bonds_angstrom": {"In58–In73": 3.01}, "largest_move_of_a_host_atom_angstrom": {"within 5 Å": 0.67, "beyond": 0.22}, "hirshfeld_spins": {"Ga61": 0.33, "In58": 0.07, "As49": 0.06, "As69": 0.06}, "hyperfine_couplings_MHz": [{"atom": "Ga61", "isotope": "Ga-69", "isotropic": 1939.7, "principal_values": [1875.6, 1876.7, 2066.9]}, {"atom": "In58", "isotope": "In-115", "isotropic": 801.1, "principal_values": [780.9, 791.6, 830.8]}, {"atom": "As69", "isotope": "As-75", "isotropic": 176.6, "principal_values": [160.1, 165.1, 204.5]}, {"atom": "As49", "isotope": "As-75", "isotropic": 142.0, "principal_values": [123.8, 128.1, 174.1]}], "localised_orbitals": [{"eV": 0.37, "spin": "up", "filling": 1.0, "share_on_the_near_atoms": 0.63, "largest_shares": {"Ga61": 0.26, "In58": 0.07, "As69": 0.06, "As49": 0.06}}, {"eV": 1.12, "spin": "down", "filling": 0.0, "share_on_the_near_atoms": 0.55, "largest_shares": {"Ga61": 0.22, "In58": 0.07, "As69": 0.05, "In73": 0.05}}, {"eV": 1.46, "spin": "up", "filling": 0.0, "share_on_the_near_atoms": 0.48, "largest_shares": {"In58": 0.1, "In73": 0.09, "Ga78": 0.07, "As81": 0.03}}, {"eV": 1.5, "spin": "down", "filling": 0.0, "share_on_the_near_atoms": 0.46, "largest_shares": {"Ga78": 0.09, "In58": 0.09, "In73": 0.07, "Ga61": 0.03}}], "included_correction_for_periodic_images_eV": 0.0, "near_atoms_angstrom": {"In73": [-1.4, 1.07, 0.98], "In58": [-1.49, -1.12, -1.09], "Ga61": [1.24, 1.55, -1.44], "Ga78": [1.62, -1.84, 1.78], "As81": [-0.05, 2.73, 2.72], "As50": [-0.05, -2.75, -2.74], "As54": [2.67, 0.05, -2.87], "As86": [2.76, -0.03, 2.93], "As69": [2.73, 2.95, -0.02], "As70": [2.76, -2.99, -0.02], "As88": [-3.1, 0.0, 2.83], "As71": [-3.12, 2.88, -0.01], "As56": [-3.14, 0.01, -2.88], "As49": [-0.02, 3.04, -2.98], "As72": [-3.15, -2.92, -0.02], "As82": [-0.05, -3.07, 3.01], "Ga93": [1.31, 1.43, 4.35]}}, "change of HSE06's formation energy in a cell of twice the area, eV": 0.12, "higher_forms_without_the_electronic_search": {"r²SCAN": [{"eV_higher": 0.18, "net_spin_moment_mu_B": 1, "new_bonds_angstrom": {"In58–In73": 3.0}}]}}, {"charge": "−1", "formation_energy_eV": {"HSE06": 3.53, "HISS": 4.24, "r²SCAN": 3.23}, "in_HSE06": {"net_spin_moment_mu_B": 0, "atoms": [{"atom": "Ga78", "bonds_angstrom": {"As82": 2.414, "As70": 2.421, "As86": 2.434}, "bond_angles_degrees": [117.5, 118.2, 118.5], "iao_charge": 0.21, "iao_charge_in_the_clean_stack": 0.11}, {"atom": "Ga61", "bonds_angstrom": {"As69": 2.492, "As49": 2.518, "As54": 2.629, "In73": 2.827}, "bond_angles_degrees": [99.5, 103.0, 103.6, 107.1, 109.1, 133.0], "iao_charge": -0.05, "iao_charge_in_the_clean_stack": 0.11}, {"atom": "In58", "bonds_angstrom": {"As72": 2.626, "As56": 2.708, "As50": 2.725, "In73": 2.94}, "bond_angles_degrees": [96.9, 99.0, 101.4, 102.8, 114.9, 134.9], "iao_charge": 0.09, "iao_charge_in_the_clean_stack": 0.24}, {"atom": "In73", "bonds_angstrom": {"As71": 2.749, "As81": 2.818, "Ga61": 2.827, "In58": 2.94}, "bond_angles_degrees": [85.7, 93.8, 96.8, 103.8, 106.7, 160.8], "iao_charge": 0.09, "iao_charge_in_the_clean_stack": 0.24}, {"atom": "As88", "bonds_angstrom": {"Ga80": 2.479, "Ga95": 2.495, "In90": 2.603}, "bond_angles_degrees": [101.5, 103.4, 105.9], "iao_charge": -0.2, "iao_charge_in_the_clean_stack": -0.17}], "distances_across_the_defect_angstrom": {"Ga61–In73": 2.83, "In58–In73": 2.94, "Ga61–In58": 3.92, "Ga78–In73": 4.12, "Ga78–In58": 4.27, "Ga78–Ga61": 4.63}, "new_bonds_angstrom": {"In58–In73": 2.94, "Ga61–In73": 2.83}, "broken_bonds_angstrom": {"In73–As88": 3.04}, "largest_move_of_a_host_atom_angstrom": {"within 5 Å": 1.11, "beyond": 0.24}, "localised_orbitals": [{"eV": 0.41, "spin": "both", "filling": 1.0, "share_on_the_near_atoms": 0.63, "largest_shares": {"Ga61": 0.15, "In58": 0.12, "In73": 0.09, "As69": 0.05}}, {"eV": 1.64, "spin": "both", "filling": 0.0, "share_on_the_near_atoms": 0.43, "largest_shares": {"Ga78": 0.13, "In73": 0.06, "In58": 0.06, "Ga61": 0.03}}], "included_correction_for_periodic_images_eV": 0.0, "near_atoms_angstrom": {"In73": [-1.01, 1.11, 0.61], "In58": [-1.55, -1.26, -1.05], "Ga61": [1.09, 1.64, -1.21], "Ga78": [1.61, -1.86, 1.77], "As54": [2.56, 0.11, -2.75], "As81": [-0.04, 2.72, 2.71], "As50": [-0.07, -2.8, -2.74], "As86": [2.75, -0.03, 2.91], "As88": [-2.98, 0.11, 2.7], "As70": [2.76, -3.01, -0.02], "As69": [2.78, 3.01, 0.0], "As71": [-3.06, 2.83, -0.01], "As56": [-3.14, -0.03, -2.86], "As49": [-0.01, 3.07, -2.97], "As82": [-0.06, -3.07, 3.02], "As72": [-3.21, -2.99, 0.01], "Ga93": [1.32, 1.44, 4.33], "In90": [-1.66, -1.43, 4.34], "Ga80": [-4.47, -1.47, 1.51], "Ga95": [-4.44, 1.37, 4.28]}}, "change of HSE06's formation energy in a cell of twice the area, eV": 0.26, "higher_forms_without_the_electronic_search": {"HSE06": [{"eV_higher": 0.16, "net_spin_moment_mu_B": 0, "new_bonds_angstrom": {"In58–Ga61": 2.83, "In58–In73": 2.94}, "broken_bonds_angstrom": {"In58–As72": 3.1}}], "r²SCAN": [{"eV_higher": 0.09, "net_spin_moment_mu_B": 0, "new_bonds_angstrom": {"In58–In73": 3.19, "Ga61–In73": 2.89}}, {"eV_higher": 0.15, "net_spin_moment_mu_B": 0, "new_bonds_angstrom": {"In58–Ga61": 2.85, "In58–In73": 2.94}, "broken_bonds_angstrom": {"In58–As72": 3.06}}, {"eV_higher": 0.38, "net_spin_moment_mu_B": 0, "new_bonds_angstrom": {"In58–In73": 2.92, "In73–Ga78": 2.78}, "broken_bonds_angstrom": {"As71–In73": 3.24}}]}}, {"charge": "−2", "formation_energy_eV": {"HSE06": 4.7, "HISS": 5.67, "r²SCAN": 4.1}, "in_HSE06": {"net_spin_moment_mu_B": 1, "atoms": [{"atom": "Ga78", "bonds_angstrom": {"As82": 2.474, "As86": 2.515, "As70": 2.555, "In73": 2.945}, "bond_angles_degrees": [97.5, 104.7, 105.5, 109.8, 112.0, 126.3], "iao_charge": 0.0, "iao_charge_in_the_clean_stack": 0.11}, {"atom": "Ga61", "bonds_angstrom": {"As69": 2.499, "As49": 2.505, "As54": 2.595, "In73": 2.747}, "bond_angles_degrees": [102.6, 102.9, 104.2, 108.8, 112.0, 125.5], "iao_charge": -0.05, "iao_charge_in_the_clean_stack": 0.11}, {"atom": "In58", "bonds_angstrom": {"As72": 2.619, "As56": 2.673, "As50": 2.69, "In73": 2.954}, "bond_angles_degrees": [103.7, 104.4, 104.9, 105.7, 111.5, 124.7], "iao_charge": 0.15, "iao_charge_in_the_clean_stack": 0.24}, {"atom": "In73", "bonds_angstrom": {"Ga61": 2.747, "As81": 2.856, "Ga78": 2.945, "In58": 2.954}, "bond_angles_degrees": [82.6, 89.2, 94.5, 99.7, 100.1, 170.4], "iao_charge": 0.05, "iao_charge_in_the_clean_stack": 0.24}, {"atom": "As71", "bonds_angstrom": {"Ga63": 2.465, "Ga79": 2.516, "In57": 2.61}, "bond_angles_degrees": [101.1, 105.1, 105.1], "iao_charge": -0.19, "iao_charge_in_the_clean_stack": -0.17}, {"atom": "As88", "bonds_angstrom": {"Ga80": 2.475, "Ga95": 2.493, "In90": 2.606}, "bond_angles_degrees": [101.9, 102.9, 104.4], "iao_charge": -0.2, "iao_charge_in_the_clean_stack": -0.17}], "distances_across_the_defect_angstrom": {"Ga61–In73": 2.75, "Ga78–In73": 2.95, "In58–In73": 2.95, "Ga78–In58": 3.9, "Ga61–In58": 4.01, "Ga78–Ga61": 4.18}, "new_bonds_angstrom": {"In58–In73": 2.95, "Ga61–In73": 2.75, "In73–Ga78": 2.95}, "broken_bonds_angstrom": {"As71–In73": 3.15, "In73–As88": 3.18}, "largest_move_of_a_host_atom_angstrom": {"within 5 Å": 1.48, "beyond": 0.27}, "hirshfeld_spins": {"Ga78": 0.16, "In58": 0.16, "In73": 0.12, "As86": 0.06}, "hyperfine_couplings_MHz": [{"atom": "In58", "isotope": "In-115", "isotropic": 1728.0, "principal_values": [1670.6, 1679.6, 1833.8]}, {"atom": "Ga78", "isotope": "Ga-69", "isotropic": 796.9, "principal_values": [755.1, 759.0, 876.7]}, {"atom": "In73", "isotope": "In-115", "isotropic": -292.8, "principal_values": [-349.2, -337.2, -192.1]}, {"atom": "As86", "isotope": "As-75", "isotropic": 142.2, "principal_values": [121.9, 125.0, 179.6]}], "localised_orbitals": [{"eV": 0.4, "spin": "up", "filling": 1.0, "share_on_the_near_atoms": 0.61, "largest_shares": {"Ga61": 0.14, "In73": 0.09, "As88": 0.07, "Ga78": 0.05}}, {"eV": 0.48, "spin": "down", "filling": 1.0, "share_on_the_near_atoms": 0.62, "largest_shares": {"Ga61": 0.15, "In73": 0.1, "As88": 0.07, "In58": 0.05}}, {"eV": 0.69, "spin": "up", "filling": 1.0, "share_on_the_near_atoms": 0.65, "largest_shares": {"In58": 0.14, "Ga78": 0.12, "In73": 0.1, "As56": 0.05}}, {"eV": 1.26, "spin": "down", "filling": 0.0, "share_on_the_near_atoms": 0.64, "largest_shares": {"In58": 0.14, "Ga78": 0.14, "In73": 0.1, "As86": 0.05}}], "included_correction_for_periodic_images_eV": 0.07, "near_atoms_angstrom": {"In73": [-0.59, 0.75, 0.67], "Ga61": [1.13, 1.62, -1.29], "In58": [-1.6, -1.31, -1.18], "Ga78": [1.16, -1.44, 1.56], "As54": [2.59, 0.09, -2.79], "As81": [-0.03, 2.69, 2.69], "As70": [2.64, -2.9, 0.07], "As50": [-0.05, -2.82, -2.78], "As88": [-2.95, 0.11, 2.7], "As86": [2.75, -0.06, 2.93], "As71": [-2.98, 2.73, 0.11], "As69": [2.78, 3.0, -0.01], "As49": [-0.02, 3.09, -2.96], "As82": [-0.03, -3.04, 3.02], "As56": [-3.18, 0.01, -2.88], "As72": [-3.21, -2.99, 0.03], "Ga93": [1.37, 1.45, 4.32], "In90": [-1.66, -1.46, 4.33], "In57": [-1.67, 4.41, -1.41], "Ga80": [-4.48, -1.45, 1.52], "Ga63": [-4.5, 1.54, -1.42], "Ga95": [-4.44, 1.36, 4.26], "Ga79": [-4.46, 4.3, 1.41]}}, "change of HSE06's formation energy in a cell of twice the area, eV": 0.11, "higher_forms_without_the_electronic_search": {"r²SCAN": [{"eV_higher": 0.11, "net_spin_moment_mu_B": 1, "new_bonds_angstrom": {"In58–Ga61": 2.76, "In58–In73": 2.97, "In58–Ga78": 2.83}, "broken_bonds_angstrom": {"As56–In58": 3.15, "In58–As72": 3.25}}, {"eV_higher": 0.56, "net_spin_moment_mu_B": 1, "new_bonds_angstrom": {"In58–In73": 2.92, "Ga61–In73": 2.85}}]}}, {"charge": "−3", "formation_energy_eV": {"HSE06": 5.69, "HISS": 6.81, "r²SCAN": 4.86}, "in_HSE06": {"net_spin_moment_mu_B": 0, "atoms": [{"atom": "Ga78", "bonds_angstrom": {"As82": 2.487, "As86": 2.492, "As70": 2.568, "In73": 2.662}, "bond_angles_degrees": [102.5, 103.0, 107.2, 111.5, 113.2, 119.4], "iao_charge": -0.04, "iao_charge_in_the_clean_stack": 0.11}, {"atom": "Ga61", "bonds_angstrom": {"As69": 2.498, "As49": 2.511, "As54": 2.576, "In73": 2.678}, "bond_angles_degrees": [102.8, 104.0, 106.0, 108.9, 115.7, 118.9], "iao_charge": -0.04, "iao_charge_in_the_clean_stack": 0.11}, {"atom": "In58", "bonds_angstrom": {"As72": 2.633, "As56": 2.65, "As50": 2.733, "In73": 2.804}, "bond_angles_degrees": [101.8, 104.0, 105.1, 112.8, 115.3, 116.3], "iao_charge": 0.1, "iao_charge_in_the_clean_stack": 0.24}, {"atom": "In73", "bonds_angstrom": {"Ga78": 2.662, "Ga61": 2.678, "In58": 2.804, "As81": 2.988}, "bond_angles_degrees": [93.5, 96.6, 97.9, 100.3, 104.0, 156.6], "iao_charge": 0.0, "iao_charge_in_the_clean_stack": 0.24}, {"atom": "As71", "bonds_angstrom": {"Ga63": 2.462, "Ga79": 2.475, "In57": 2.605}, "bond_angles_degrees": [100.1, 103.8, 105.1], "iao_charge": -0.22, "iao_charge_in_the_clean_stack": -0.17}, {"atom": "As88", "bonds_angstrom": {"Ga80": 2.48, "Ga95": 2.487, "In90": 2.609}, "bond_angles_degrees": [101.7, 102.3, 104.1], "iao_charge": -0.2, "iao_charge_in_the_clean_stack": -0.17}], "distances_across_the_defect_angstrom": {"Ga78–In73": 2.66, "Ga61–In73": 2.68, "In58–In73": 2.8, "Ga61–In58": 3.99, "Ga78–In58": 4.08, "Ga78–Ga61": 4.21}, "new_bonds_angstrom": {"In58–In73": 2.8, "Ga61–In73": 2.68, "In73–Ga78": 2.66}, "broken_bonds_angstrom": {"As71–In73": 3.54, "In73–As88": 3.35}, "largest_move_of_a_host_atom_angstrom": {"within 5 Å": 1.84, "beyond": 0.32}, "localised_orbitals": [{"eV": 0.55, "spin": "both", "filling": 1.0, "share_on_the_near_atoms": 0.61, "largest_shares": {"Ga61": 0.14, "In73": 0.1, "As88": 0.07, "Ga78": 0.05}}, {"eV": 0.8, "spin": "both", "filling": 1.0, "share_on_the_near_atoms": 0.66, "largest_shares": {"In58": 0.15, "In73": 0.12, "Ga78": 0.09, "As56": 0.05}}], "included_correction_for_periodic_images_eV": 0.19, "near_atoms_angstrom": {"In73": [-0.33, 0.48, 0.6], "Ga61": [1.18, 1.6, -1.31], "In58": [-1.67, -1.2, -1.2], "Ga78": [1.24, -1.39, 1.65], "As81": [-0.05, 2.64, 2.65], "As54": [2.61, 0.07, -2.81], "As70": [2.64, -2.88, 0.1], "As50": [-0.1, -2.79, -2.77], "As88": [-2.93, 0.12, 2.68], "As71": [-3.03, 2.74, 0.15], "As69": [2.79, 2.99, -0.01], "As86": [2.85, -0.06, 3.02], "As49": [-0.04, 3.07, -2.94], "As82": [0.01, -3.04, 3.03], "As72": [-3.2, -2.97, 0.0], "As56": [-3.26, 0.03, -2.93], "Ga93": [1.38, 1.46, 4.3], "In90": [-1.65, -1.46, 4.31], "In57": [-1.71, 4.39, -1.37], "Ga80": [-4.46, -1.45, 1.52], "Ga63": [-4.53, 1.57, -1.42], "Ga95": [-4.41, 1.36, 4.25], "Ga79": [-4.47, 4.33, 1.37]}}, "change of HSE06's formation energy in a cell of twice the area, eV": 0.18, "higher_forms_without_the_electronic_search": {"r²SCAN": [{"eV_higher": 0.29, "net_spin_moment_mu_B": 0, "new_bonds_angstrom": {"In58–Ga61": 2.69, "In58–In73": 2.79, "In58–Ga78": 2.64}, "broken_bonds_angstrom": {"As56–In58": 3.48, "In58–As72": 3.42}}, {"eV_higher": 0.66, "net_spin_moment_mu_B": 0, "new_bonds_angstrom": {"In58–Ga61": 2.56, "Ga61–In73": 2.55, "Ga61–Ga78": 2.4}, "broken_bonds_angstrom": {"As49–Ga61": 4.27, "As54–Ga61": 3.89, "Ga61–As69": 3.94}}]}}], "charges_tried_and_not_held": {"r²SCAN": {"+2": "a hole lay in the stack's own filled states, wholly or in part", "−4": "an electron lay in the stack's own empty states, wholly or in part"}}, "agreement_of_the_functionals": {"formation_energies_of_one_sign": "7 of 7"}, "run_times": ["r²SCAN relaxation in our DFT code (192 atoms): 98 s on 16 vCPUs (AMD EPYC).", "search of the defect's forms with the learned potential PET-MAD, 2 runs (191 atoms): 170 to 192 s each on 16 vCPUs (AMD EPYC).", "r²SCAN single point with a search for lower states in our DFT code (192 atoms): 137 s on 32 vCPUs (AMD EPYC).", "r²SCAN rough single points on the proposed forms in our DFT code, 3 runs (191 atoms): 143 to 185 s each on 16 vCPUs (AMD EPYC).", "r²SCAN relaxation in our DFT code, 61 runs (191 to 192 atoms): 12 to 56 s each on one H100.", "relaxations with a learned potential, and not DFT, 12 runs (191 atoms): 6 to 14 s each on one shared H100.", "r²SCAN single point with a search for lower states in our DFT code, 6 runs (191 atoms): 17 to 23 s each on one H100.", "HSE06 relaxation in our DFT code (192 atoms): 211 s on 32 vCPUs (AMD EPYC).", "HSE06 single point with a search for lower states in our DFT code (192 atoms): 59 s on one H200.", "HSE06 relaxation in our DFT code, 17 runs (191 to 384 atoms): 21 to 173 s each on one H100.", "HSE06 single point with a search for lower states in our DFT code, 17 runs (191 atoms): 58 to 79 s each on one H100.", "HISS single point with a search for lower states in our DFT code, 8 runs (191 to 192 atoms): 80 to 95 s each on one H100.", "TASK single point with a search for lower states in our DFT code, 7 runs (191 atoms): 16 to 29 s each on one H100.", "TASK single point with a search for lower states in our DFT code (192 atoms): 144 s on 32 vCPUs (AMD EPYC)."]}